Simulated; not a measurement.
{"formula": "Nb3Mo2Ru", "space_group": "Cmmm", "property": "orbital make-up of the electronic states", "method": {"name": "r²SCAN, with Löwdin's projections of the states", "program": "our DFT code", "known_error": "In our tests on 61 crystals, our DFT code and VASP agreed within 0.05 eV on a centre and 1 point on a share nine times in ten, but another choice of orbitals often changes a share by 10 to 60% of itself, and typically moves a centre by 0.1 eV, or by 0.3 for an early metal's d and 0.7 for a metal's p."}, "notes": ["Our DFT code projects the states on free atoms' orbitals, made orthogonal by Löwdin's method, and our own script averages over energy, so counts and shares are approximate.", "A shell's centre is the mean energy of the middle 80% of its filled states, over all its element's atoms, and its marks are the means around their 10% and 90% points. Its count includes its share of the bonds, so a formally empty shell has one too.", "Energies are from the Fermi level, and states are counted down to −12 eV, or −17 for Nb 4d and Mo 4d. A shell may have gaps between its marks, so its centre is a mean and needn't be a level. Weight in a distant band can pull a mark far out, and the centre too.", "Densities of states are of both spins, and are converged to about 5%, except beside narrow peaks and in dips. Those at the Fermi level are averaged over about 0.1 eV, so beside a steep edge they take in its tail.", "The rest of the states lies in shells that aren't named, such as most elements' outer s, or in no orbital, as between the atoms. Most metals' empty p shells aren't projected on, so their neighbours' counts and shares take in part of that weight."], "values": {"filled_shells": {"Nb 4d": {"electrons_per_atom": 4.1, "centre_eV": -2.55, "lower_mark_eV": -4.3, "upper_mark_eV": -0.8}, "Mo 4d": {"electrons_per_atom": 5.3, "centre_eV": -2.22, "lower_mark_eV": -4.1, "upper_mark_eV": -0.7}, "Ru 4d": {"electrons_per_atom": 7.2, "centre_eV": -2.97, "lower_mark_eV": -4.4, "upper_mark_eV": -1.2}}, "states_at_the_fermi_level_per_eV_per_atom": 0.57, "mean_states_per_eV_per_atom_in_ranges_from_the_fermi_level": {"−1.5 to 0 eV": 0.99, "−0.3 to 0 eV": 0.62, "0 to 0.3 eV": 0.46, "0 to 1.5 eV": 0.74}, "shares_at_the_fermi_level_percent": {"Mo 4d": 44, "Nb 4d": 28, "Ru 4d": 14, "the rest": 14}, "states_at_the_fermi_level_per_eV_per_atom_of_its_element": {"Nb 4d": 0.32, "Mo 4d": 0.75, "Ru 4d": 0.48}}, "structure": {"cell": {"a": 4.52, "b": 13.595, "c": 6.395}, "sites": [["Nb", "4k", 0, 0, 0.2501], ["Nb", "8n", 0, 0.3332, 0.2489], ["Mo", "2b", 0.5, 0, 0], ["Mo", "2c", 0.5, 0, 0.5], ["Mo", "4i", 0, 0.1676, 0], ["Ru", "4j", 0, 0.1679, 0.5]], "relaxed_in": "r²SCAN", "starting_structure": "a calculated one from the Alexandria database"}, "ground_state": {"method": "r²SCAN", "program": "our DFT code", "energy_above_hull_meV_per_atom": 3, "magnetic_order": "none"}, "notes_on_the_results": {"notes": ["Within 1.5 eV of the Fermi level the density of states, per eV and atom and averaged over about 0.1 eV, is highest (1.61) at −1.30 eV. Within 1.5 eV of the Fermi level it is lowest (0.33) at +0.30 eV."]}, "run_times": {"this_property": ["Our DFT code, r²SCAN single point with density of states (12 atoms, 384 k-points, 2,475-point k-mesh for the density of states): 52 s on 16 vCPUs (AMD EPYC)."]}}